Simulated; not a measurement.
{"formula": "Ta6FeRu", "space_group": "I4/mmm", "property": "magnetocrystalline anisotropy and orbital moments", "method": {"name": "r²SCAN with spin–orbit coupling, in the projected form, by second variation, summed by tetrahedra", "program": "dft", "known_error": "On 20 ferromagnetic metals in our tests, given their measured structures and orders, it had the measured easy direction for 16 and the anisotropy constant within a factor of two for 10, but another order can reverse its sign. r²SCAN has no unique form for spins that can tilt. On 60 random magnets with small cells, in the DFT code but with smearing, older PAW data and coarser k-meshes, the spin–orbit part in its multicollinear form, which we trust less, differed from the projected form's by a median of 21%, and had the other sign for 6. In the projected form, second variation came within 10% of self-consistent runs for 56 of the 58 of those that had both."}, "notes": ["With so heavy an element, second variation can be a third off a self-consistent result.", "The anisotropy is for 0 K, and includes the dipolar energy. We haven't tested the orbital moments against measurements.", "An element's sites are numbered as they come in the structure.", "The remaining notes are on the crystal's structure and ground state.", "r²SCAN puts the magnetic metals Cr, Fe and Co too low in energy beside many of their compounds, so one that has been made can seem unstable, most of all where that element is among its competing phases.", "r²SCAN can give a metal moments that are too large, or that the real one lacks, and can choose the wrong order."], "values": {"anisotropy_constant_MJ_per_m3": -1.31, "anisotropy_energy_meV_per_magnetic_atom": -1.1, "easy_plane_at_right_angles_to": "c", "direction_is_clear_of_the_k_point_error": true, "orbital_moments_μB": {"spins along c": {"Ta1": 0.002, "Ta2": -0.017, "Fe": 0.066, "Ru": 0.012}, "spins along a": {"Ta1": -0.005, "Ta2": -0.018, "Fe": 0.077, "Ru": 0.01}}}, "structure": {"cell": {"a": 4.512, "c": 13.041}, "sites": [["Ta", "4e", 0, 0, 0.2491], ["Ta", "8g", 0, 0.5, 0.1188], ["Fe", "2a", 0, 0, 0], ["Ru", "2b", 0, 0, 0.5]], "relaxed_in": "r²SCAN", "starting_structure": "a calculated one from the Alexandria database"}, "ground_state": {"method": "r²SCAN", "program": "dft", "energy_above_hull_meV_per_atom": 38, "magnetic_order": "antiferromagnetic"}, "notes_on_the_results": {"notes": ["In the calculated order, spins are parallel out to 6.38 Å, and opposed in all of the Fe–Fe pairs at 7.26 Å and in none at 9.02 Å. The real crystal's pattern can be another.", "Spin–orbit coupling is added to the collinear state by second variation. In r²SCAN the spin moments within atomic spheres are Ta2 ±0.14, Fe ±1.91, Ru ±0.18 μB.", "The spins lie in the plane at right angles to c. Along c they cost 1.09 meV per magnetic atom more, so K = −1.31 MJ/m³, to within about 0.09 from the k-points and how they are summed.", "In meV per magnetic atom, the energy along a less that along c is made of −0.97 from spin–orbit coupling in second variation with smearing, −0.11 from removing the smearing and −0.01 from the dipolar fields between the atoms (without a sample's shape). Half the change in each element's spin–orbit energy is Ta −1.36, Fe −0.11, Ru +0.37. That splits what two elements cause together equally between them, and would add up to the first part if second order were exact.", "Orbital moments are means over a site's atoms, projected on orthogonalised (Löwdin) atomic orbitals, in second variation, and positive where parallel to the atom's spin.", "The dipolar part is summed over the spin density of the run without spin–orbit coupling. It leaves out each atom's field on itself, taking an atom to be all the points that lie nearest to it.", "In its projected form, r²SCAN sees the spin density only along the direction that is being tested, so a tilt of the spins away from that direction has no exchange field.", "The finest k-mesh has 3,456 points. The directions' energies are summed on it by tetrahedra, which have no smearing but converge more slowly with the k-mesh. The density, the spin and orbital moments and the elements' shares have a Gaussian smearing of 0.1 eV. The PAW data and the cutoff, of 561 eV, are the defaults of the DFT code."]}, "run_times": {"this_property": ["r²SCAN single point (16 atoms, 128 k-points, spin-polarised): 29 s on 8 vCPUs (Intel Xeon).", "NumPy and SciPy, dipolar sum over the spin density: 5 s on 8 vCPUs (Intel Xeon).", "r²SCAN single point with force-theorem magnetic anisotropy, continued from the converged state, 3 runs (16 atoms, 128 k-points, spin-polarised): from 1.8 min to 13 min (3,456-point k-mesh for the non-self-consistent bands) on 8 vCPUs (Intel Xeon), summing to 21 min.", "Together these used 2.8 vCPU-hours."]}}